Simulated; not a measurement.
{"formula": "Zr", "space_group": "Fm-3m", "property": "plasma frequency and Fermi velocity", "method": {"name": "r²SCAN", "program": "The DFT code and BoltzTraP2 26.3.1", "known_error": "In our tests on 28 metals, its plasma frequencies missed the measured ones by 13% in the median and were mostly too high, most of all in the magnets Fe and FeSn, at 1.7 and 2.6 times the measured."}, "notes": ["BoltzTraP2 interpolated the bands from 256 irreducible k-points. The sums over the Fermi surface are at 300 K, without spin–orbit coupling. The plasma frequency is Drude's, unscreened. All electrons are taken to have one mean free path λ, which isn't calculated. Correlations that make electrons heavier are left out.", "The remaining notes are on the crystal's structure and ground state.", "A real form can lie above another if it is made at high pressure or temperature. DFT can also misrank two forms, as r²SCAN puts rutile above anatase, and hcp Co above bcc."], "values": {"plasma_frequency_eV": 6.59, "rms_fermi_velocity_1e5_m_per_s": 5.22, "resistivity_times_mean_free_path_1e-16_ohm_m2": 6.16}, "structure": {"cell": {"a": 4.536}, "sites": [["Zr", "4a", 0, 0, 0]], "relaxed_in": "r²SCAN", "starting_structure": "a calculated one from the Alexandria database"}, "ground_state": {"method": "r²SCAN", "program": "dft", "energy_above_hull_meV_per_atom": 70, "magnetic_order": "none"}, "notes_on_the_results": {"notes": ["On their own k-mesh, these sums have 1.42 states per eV and atom at the Fermi level.", "The remaining notes are on the crystal's structure and ground state.", "Another structure of this formula, a measured one (COD 9008523) in space group P6_3/mmc, lies 57 meV per atom below the crystal."]}, "run_times": {"this_property": ["r²SCAN single point with band energies, 3 runs (1 atom, 12×12×12 k-mesh): from 5 s (bands at 120 k-points) to 5 s (bands at 320 k-points) on 4 vCPUs (AMD EPYC), summing to 15 s.", "BoltzTraP2, band interpolation and Boltzmann transport, 2 runs (1 atom, 2 bands): 7 s (120 irreducible k-points) and 7 s (256 irreducible k-points) on 4 vCPUs (AMD EPYC).", "Together these used 1.9 vCPU-minutes."]}}